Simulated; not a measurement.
{"formula": "BaIr2Ga2", "space_group": "Fddd", "property": "electric field gradients and quadrupole couplings", "method": {"name": "r²SCAN", "program": "dft", "known_error": "These runs use's own PAW data, which differ from the ground state's."}, "notes": ["The gradients are for atoms at rest. Vzz is the tensor's principal value of largest size. A coupling is the size of eQVzz/h, for the isotope's tabulated quadrupole moment Q (Stone, IAEA, INDC(NDS)-0833, 2021).", "Spin–orbit coupling is left out, which can move the gradients at and beside Ir. In our tests it moved some heavy elements' by next to nothing, and Bi's in Bi₂Se₃ by over half."], "caution": "Some of these results are doubtful; see the notes after them.", "values": {"sites": {"Ba": {"Vzz_1e21_V_per_m2": -11.7, "asymmetry": 0.97, "isotope": "137Ba", "quadrupole_coupling_size_MHz": 66.8, "highest_NQR_line_MHz": 38.3}, "Ir": {"Vzz_1e21_V_per_m2": 31.1, "asymmetry": 0.06, "Vzz_axis": "at 67° to its shortest bond (to Ga)", "isotope": "191Ir", "quadrupole_coupling_size_MHz": 614, "highest_NQR_line_MHz": 307}, "Ga": {"Vzz_1e21_V_per_m2": 13.6, "asymmetry": 0.77, "isotope": "69Ga", "quadrupole_coupling_size_MHz": 56.2, "highest_NQR_line_MHz": 30.7}}}, "structure": {"origin_choice": 2, "cell": {"a": 6.054, "b": 10.616, "c": 13.436}, "sites": [["Ba", "8a", 0.125, 0.125, 0.125], ["Ir", "16g", 0.125, 0.125, 0.5048], ["Ga", "16f", 0.125, 0.4474, 0.125]], "relaxed_in": "r²SCAN", "starting_structure": "a calculated one from the Open Quantum Materials Database"}, "ground_state": {"method": "r²SCAN", "program": "dft", "energy_above_hull_meV_per_atom": 0, "magnetic_order": "none"}, "notes_on_the_results": {"notes": ["Among the atoms of Ir, Vzz lies along 2 different directions.", "By Löwdin's projections in the DFT code, Ir's d orbitals hold 8.17 electrons, and dxy + dx²−y² − (dxz + dyz)/2 − dz² is −0.27, with z along the axis of Vzz. These counts move charge from anions to cations, so they compare only between sites with like neighbours, and to about 0.03 electron. A positive imbalance makes Vzz more positive, but uneven p orbitals, which aren't counted, often outweigh it.", "The gradient at Ir is less sure than the known error says.", "At Ba and Ga, a coarser mesh of k-points may change the gradient by up to a quarter, or by 0.04 × 10²¹ V/m² where it is small.", "Where the asymmetry is near 1, Vzz's sign and axis say little.", "The remaining notes are on the crystal's structure and ground state.", "The ground state's bands, in r²SCAN, touch or overlap only slightly, and that functional can close a real gap."]}, "run_times": {"this_property": ["r²SCAN single point with electric field gradients (10 atoms, 1,920 k-points): 2.0 min on 4 vCPUs (Intel Xeon).", "r²SCAN single point with electric field gradients on a coarser k-mesh as a check (10 atoms, 864 k-points): 42 s on 4 vCPUs (Intel Xeon).", "r²SCAN single point (10 atoms, 8×8×8 k-mesh): 14 s on 16 vCPUs (AMD EPYC).", "Together these used 15 vCPU-minutes."]}}